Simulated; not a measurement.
{"formula": "Pd2AgZn2", "space_group": "P4/mbm", "property": "relaxed structure and formation energy", "method": {"name": "r²SCAN", "program": "dft", "known_error": "On alloys and other crystals with few anions or none in our tests, it missed measured formation enthalpies by 0.05 eV per atom and volumes by 1.5% on average. Its competing phases and elements may have used any of our builds. Put on one zero, their energies agreed within 0.13 meV per atom in nine of ten, but about one magnetic run in fifty ended in another state."}, "notes": ["A learned potential took the relaxation's first steps, and DFT finished it. No distortion of lower symmetry was looked for, except any that an order of spins or orbitals brings, so the crystal may be unstable against one.", "The hull is built from a list of measured and predicted phases of these elements, in the same method. Most of those were relaxed by a learned potential and then loosely by DFT, which in a few left the potential's cell as it was.", "In our tests the cohesive energies of 22 transition metals missed by 0.4 eV per atom on average, and a compound carries its elements' errors in proportion.", "The states at the Fermi level are averaged over about 0.1 eV.", "The formation energy is relative to fcc Pd (ferromagnetic in r²SCAN, unlike the real metal; the moments lower that metal by about 10 meV per Pd atom), fcc Ag and hcp Zn.", "Our list of phases has no other structure of this formula, so none was compared."], "structure": {"cell": {"a": 7.224, "c": 2.889}, "sites": [["Pd", "4g", 0.1602, 0.6602, 0], ["Ag", "2b", 0, 0, 0.5], ["Zn", "4h", 0.364, 0.864, 0.5]], "relaxed_in": "r²SCAN", "before_relaxation": {"source": "a calculated one from the Alexandria database", "space_group": "P4/mbm", "cell": {"a": 7.294, "c": 2.934}, "sites": [["Pd", "4g", 0.1582, 0.6582, 0], ["Ag", "2b", 0, 0, 0.5], ["Zn", "4h", 0.3619, 0.8619, 0.5]]}}, "values": {"formation_energy_eV_per_atom": -0.385, "energy_above_hull_meV_per_atom": 91, "cohesive_energy_eV_per_atom": 3.19, "band_gap_eV": 0.0, "states_at_fermi_level_per_eV_per_atom": 0.26, "unenhanced_sommerfeld_coefficient_mJ_per_K2_per_mol_of_atoms": 0.62, "density_g_per_cm3": 9.95, "volume_Å3_per_atom": 15.07, "magnetic_order": "none", "dimensions_of_bonding": 3, "is_polar": false, "nearest_neighbours_Å": {"Pd–Zn": 2.53, "Ag–Zn": 2.81}, "neighbours": {"Pd": "6 Zn (2 at 2.53 and 4 at 2.59 Å), 2 Pd at 2.89 Å and 4 Ag at 3.07 Å", "Ag": "4 Zn at 2.81 Å, 2 Ag at 2.89 Å and 8 Pd at 3.07 Å", "Zn": "6 Pd (2 at 2.53 and 4 at 2.59 Å), 3 Zn (1 at 2.78 and 2 at 2.89 Å) and 2 Ag at 2.81 Å"}, "lowest_mixture_of_other_formulas": [{"formula": "PdZn", "space_group": "P4/mmm", "share_of_atoms": 0.8, "formation_energy_eV_per_atom": -0.596, "structure_is_from": "the Materials Project"}, {"formula": "Ag", "share_of_atoms": 0.2}], "energy_above_that_mixture_meV_per_atom": 91}, "notes_on_the_results": {"notes": ["No lower state came from starting with parallel spins."]}, "run_times": {"relaxation_and_ground_state": ["The learned potential PET-MAD, first guess at the structure, which DFT may not use (10 atoms): 14 s on 4 vCPUs (AMD EPYC).", "r²SCAN single point, 5 runs (10 atoms): from 9 s (216 k-points, light settings) to 34 s (216 k-points, spin-polarised, light settings) on 4 vCPUs (Intel Xeon), summing to 87 s.", "r²SCAN relaxation (10 atoms, 252 k-points, 6 steps): 47 s on 4 vCPUs (Intel Xeon).", "r²SCAN relaxation (10 atoms, 550 k-points, 4 steps): 7 s on 16 vCPUs (AMD EPYC).", "r²SCAN single point with band energies (10 atoms, 288 k-points, bands at 168 k-points): 12 s on 16 vCPUs (Intel Xeon).", "Together these used 15 vCPU-minutes."]}}